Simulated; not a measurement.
{"formula": "SrAu3Si2", "space_group": "C2/m", "property": "plasma frequency and Fermi velocity", "method": {"name": "r²SCAN", "program": "The DFT code and BoltzTraP2 26.3.1", "known_error": "In our tests on 28 metals, its plasma frequencies missed the measured ones by 13% in the median and were mostly too high, most of all in the magnets Fe and FeSn, at 1.7 and 2.6 times the measured."}, "notes": ["BoltzTraP2 interpolated the bands from 1897 irreducible k-points. The sums over the Fermi surface are at 300 K, without spin–orbit coupling. The plasma frequency is Drude's, unscreened. All electrons are taken to have one mean free path λ, which isn't calculated. Correlations that make electrons heavier are left out."], "values": {"plasma_frequency_eV": 4.16, "rms_fermi_velocity_1e5_m_per_s": 5.95, "resistivity_times_mean_free_path_1e-16_ohm_m2": 18.4, "lowest_plasma_frequency_eV": 2.83, "highest_plasma_frequency_eV": 5.27, "resistivity_times_mean_free_path_along_best_axis_1e-16_ohm_m2": 12.5, "resistivity_times_mean_free_path_along_worst_axis_1e-16_ohm_m2": 33.1}, "structure": {"cell": {"a": 16.042, "b": 4.295, "c": 7.659, "beta": 113.45}, "sites": [["Sr", "4i", 0.1562, 0, 0.0733], ["Au", "4i", 0.0361, 0, 0.3453], ["Au", "4i", 0.3188, 0, 0.6036], ["Au", "4i", 0.3851, 0, 0.2782], ["Si", "4i", 0.1778, 0, 0.6506], ["Si", "4i", 0.4864, 0, 0.8358]], "relaxed_in": "r²SCAN", "starting_structure": "a calculated one from the Alexandria database"}, "ground_state": {"method": "r²SCAN", "program": "dft", "energy_above_hull_meV_per_atom": 78, "magnetic_order": "none"}, "notes_on_the_results": {"notes": ["The plasma frequency is 5.27 eV along b, 4.03 at 9° from a and 2.83 at 9° from the normal to the ab plane, with a root mean square of 4.16. On their own k-mesh, these sums have 0.38 states per eV and atom at the Fermi level.", "The resistivity times λ is 12.5 × 10⁻¹⁶ Ω m² along b, 18.9 at 7° from a and 33.1 at 7° from the normal to the ab plane, with a harmonic mean of 18.4."]}, "run_times": {"this_property": ["r²SCAN single point with band energies, 8 runs (12 atoms, 200 k-points): from 8 s (bands at 262 k-points) to 47 s (bands at 320 k-points) on 16 vCPUs, summing to 3.4 min.", "BoltzTraP2, band interpolation and Boltzmann transport, 4 runs (12 atoms, 6 bands): from 5 s (112 irreducible k-points) to 16 s (1,897 irreducible k-points) on 4 vCPUs (Intel Xeon), summing to 31 s.", "Together these used 56 vCPU-minutes."]}}